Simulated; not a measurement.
{"property": "core-level binding energies and their shifts (XPS)", "surface": "hydroxylated anatase TiO₂(001), with 4.7 terminal OH per nm²", "species": "What this step leaves on the surface.", "step": "First ligand exchange, on hydroxylated anatase TiO₂(001), with 4.7 terminal OH per nm²: SiCl₄ binds at O–H and loses Cl as HCl", "equation": "O–H* + SiCl₄ → O–SiCl₃* + HCl", "notation": "A star marks what is bound to the surface.", "molecules": ["SiCl₄, silicon tetrachloride", "HCl, hydrogen chloride"], "structure_from": "r²SCAN+rVV10 in our DFT code relaxed it, after a search with a learned potential. In that functional the step's energy is -0.52 eV, where a negative one is downhill. That doesn't show that the step occurs, and the product may have lower forms.", "series": ["Core levels after a step on several surfaces: SiCl₄ binds at X–H and loses Cl as HCl, changing the surface", "Core levels after a step on hydroxylated anatase TiO₂(001), with 4.7 terminal OH per nm²: MCl₄ binds at O–H and loses Cl as HCl, changing the central atom M", "Core levels after a step on hydroxylated anatase TiO₂(001), with 4.7 terminal OH per nm²: a precursor of Si binds at O–H and loses Cl as HCl, changing the rest of the precursor"], "slab": "The slab was cut from the bulk crystal, with 4 trilayers, of which the lowest 2 are held. Split water has opened every third row of its Ti–O–Ti bridges, at places that were sought with the learned potential PET-MAD and ranked in r²SCAN+rVV10. Its back has the same ending, which is held too. Here its cell has 78 O, 36 Ti, 11 H, Si and 3 Cl in all, on 1.28 nm², which makes 0.78 of the added species per nm². The spacing of the opened rows is this cell's, and the slab leaves out the real clean face's reconstruction. One OH in six gives no hydrogen bond.", "definition": "A binding energy is the energy that takes one electron out of that atom's core shell, with the other electrons relaxed and the nuclei held, as in the main line of an X-ray photoelectron spectrum (XPS). It counts from the clean face's vacuum level, with the substrate's own lines held where they are on the clean face, as spectra are aligned in practice. A measured spectrum counts from the sample's Fermi level, and so lies several eV lower, so it's the distances between the lines here, the substrate's included, that compare with one. A shift is this line less the other, so that a positive one is a higher binding energy. Its initial-state part is the change in the depth of the shell's Kohn–Sham level without a hole, and its final-state part is the rest, which is negative where the hole is better screened. Satellites, multiplets and vibrations are left out.", "method": "Plane-wave PAW DFT in VASP 6.6.1, in r²SCAN, HSE06 and PBEsol, all on that one structure, with a cutoff of 450 eV, real-space projectors, Gaussian smearing of 0.05 eV, a shifted 2×2 mesh, and the Coulomb kernel cut off across the vacuum. The PAW files are O, Ti_sv, H, Si_GW and Cl_GW. Each energy is the difference of two self-consistent total energies, with and without the hole (ΔSCF). The hole is spherical and has no spin, and the rest of the core is frozen. The runs have no spin. The electron leaves the slab. Our own classical correction turns the thin slab, with a hole in every cell, into a thick solid with one hole. It treats the hole as a charge in a layered dielectric (after Komsa and Pasquarello, Phys. Rev. Lett. 110, 095505, 2013), whose permittivity is the slab's own answer to a field in r²SCAN. With a hole the bands' fillings are held, with few or no empty bands, so VASP's warnings of too few bands and of their order are expected. The energy is minimised until a step gains under 3 meV, or for at most 16 steps (twice, if those still gain over 30), in PBEsol from the ground state's orbitals, and then in each other functional from the last one's. That aims at the state which grows out of the ground state, though where the hole pulls an empty level down, electrons can drift into it. HSE06 took one point of that mesh, plus r²SCAN's change from there to the whole mesh. Charges are Bader's, from critic2, and count the hole's own. They're only a rough guide to a shift, since a hole makes its atom's basin swell, and the border between two atoms of one element moves easily. So a species' gain of Bader electrons overstates what the hole draws from the slab, most of all where its atom is bonded to the surface. A bond here is a distance within about 0.4 Å of the sum of two covalent radii. For H that is 0.3 Å, so a line's fragment may be named without an H that bridges to the surface.", "scale": "The calculation gives only differences, so each functional is made to match one measured line of each element, which no shift depends on: Si 2p3/2 at 107.1 eV in SiH4 gas (our estimate from the 107.3 eV that Ozaki et al., 2016 give for Si 2p, which we take for the doublet's centre); Cl 2p3/2 at 207.39 eV in HCl gas (as given by Beach, 1985); O 1s at 539.9 eV in H2O gas (as given by Ozaki et al., 2016); Ti 2p3/2 at 453.8 eV from the Fermi level in titanium (as given by the X-Ray Data Booklet), with HSE06 made to match r²SCAN on TiCl4 gas instead. ", "known_errors": "Our lab check was on OH, water and small molecules on oxides, half of them on TiO₂. r²SCAN missed 14 measured shifts between two lines of one element in one sample by 0.30 eV on average, or 11% of their mean size (HSE06 by 0.31 eV and PBEsol by 0.29 eV), and by 1.1 at most, and had the right sign in 14 of the 14 of 0.2 eV or more. It missed 4 distances between lines of unlike elements by 0.34 eV on average, or 0.16% (HSE06 by 0.26 eV and PBEsol by 0.53 eV), and by 0.5 at most. That met our own marks. It had no case like this one, with such a species on this sort of substrate, so these values' errors may be larger. The scale of Ti is set in a metallic crystal, and carries over to other materials less well. On such scales r²SCAN's binding energies of gases were off from measurements by -0.1 to +0.1 eV for Sn, -1.2 to -0.3 eV for Ti, -1.1 to -0.3 eV for Cr, +0.3 to +0.4 eV for Fe and +0.2 to +0.9 eV for Co (at most 0.3%), and no other element was tested. A distance between such a line and another element's has that error too, and shifts between like compounds should be surer. On the molecules by which we chose the PAW files, r²SCAN's shifts differed on average from those of all-electron PySCF, whose whole core relaxes, by 0.18 eV for Si (7%; 6 molecules; 0.11 eV in the final-state part alone), 0.09 eV for Cl (3%; 7 molecules; 0.03 eV in the final-state part alone), 0.03 eV for O (2%; 8 molecules; 0.05 eV in the final-state part alone) and 0.09 eV for Ti (3%; 3 molecules; 0.10 eV in the final-state part alone). In tests on a few insulators and semiconductors, a line moved by 0.03 eV on average and 0.16 at most with the holes twice as far apart, at the same coverage (21 holes, in PBEsol); by 0.03 eV on average and 0.10 at most with a thicker slab (9 holes, in PBEsol); by 0.01 eV on average and 0.08 at most with a finer k-mesh (15 holes, in PBEsol); by 0.03 eV on average and 0.13 at most with a cutoff of 600 eV and exact projectors (9 holes, in r²SCAN). Between our thin slabs of one compound, the distance of the substrate's own lines from each other varies by up to about 0.4 eV (0.7 in SrTiO₃). No shift of a surface species from a free molecule was checked against measurements, and such a one also has the error of the face's vacuum level. The lines are for this coverage, and include the field of the species in the other cells. In three PBEsol tests outside metals, a quarter of the coverage moved a line by 0.14 to 0.37 eV, or 14 to 27% of the species' change to the vacuum level. A line also depends on its structure: bonds 0.02 Å shorter moved one molecule's Hf 4f by 0.22 eV.", "substrate": {"about": "Its own lines are of a hole on one atom near the clean slab's middle, which is only 5 Å under its outermost atoms, moved by their initial-state shifts to the mean of that element's atoms there.", "binding_energy_eV": {"Ti 2p3/2": {"r²SCAN": 463.5, "HSE06": 463.84, "PBEsol": 463.03}, "O 1s": {"r²SCAN": 535.65, "HSE06": 535.76, "PBEsol": 535.69}}, "standard_deviation_of_those_atoms'_levels_in_r²SCAN_eV": {"Ti": 0.06, "O": 0.12}, "electronic_permittivity_in_the_slab's_middle_in_r²SCAN": 5.6, "change_of_the_vacuum_level_from_the_clean_face's_in_r²SCAN_eV": 0.15}, "lines": [{"line": "Si 2p3/2", "atom": "Si1", "which_is": "Si in Cl3Si, bonded to 3 Cl, and to O of the surface", "atoms_like_it_with_itself": 1, "bond_lengths_ang": {"Cl": [2.02, 2.02, 2.05], "surface O": [1.61]}, "height_over_the_clean_face's_outermost_heavy_atom_ang": 1.6, "binding_energy_eV": {"r²SCAN": 108.75, "HSE06": 108.86, "PBEsol": 108.51}, "shifts": [{"from": "free SiCl4's Si bonded to 4 Cl", "eV": {"r²SCAN": -1.45, "HSE06": -1.42, "PBEsol": -1.47}, "initial-state_part_in_r²SCAN_eV": -0.42, "final-state_part_in_r²SCAN_eV": -1.03}], "in_r²SCAN": {"bader_charge_without_and_with_the_hole_e": [2.99, 2.66], "species'_gain_of_bader_electrons_with_the_hole": 0.26, "correction_for_the_hole's_images_already_included_eV": 2.9}}, {"line": "Cl 2p3/2", "atom": "Cl2", "which_is": "Cl in Cl3Si, bonded to Si", "atoms_like_it_with_itself": 3, "bond_lengths_ang": {"Si": [2.02]}, "height_over_the_clean_face's_outermost_heavy_atom_ang": 2.9, "binding_energy_eV": {"r²SCAN": 205.58, "HSE06": 205.61, "PBEsol": 205.54}, "shifts": [{"from": "free SiCl4's Cl bonded to Si", "eV": {"r²SCAN": -1.14, "HSE06": -1.11, "PBEsol": -1.16}, "initial-state_part_in_r²SCAN_eV": -0.18, "final-state_part_in_r²SCAN_eV": -0.96}], "in_r²SCAN": {"bader_charge_without_and_with_the_hole_e": [-0.73, 0.05], "species'_gain_of_bader_electrons_with_the_hole": 0.1, "range_of_the_like_atoms'_initial-state_shifts_from_this_one_eV": [-0.02, 0.21], "correction_for_the_hole's_images_already_included_eV": 3.03}}, {"line": "O 1s", "atom": "O3", "which_is": "surface O bonded to Ti, and to Si of the species", "atoms_like_it_with_itself": 1, "bond_lengths_ang": {"Ti": [1.89], "species Si": [1.61]}, "hydrogen_bonds": ["accepted from O, 1.69 Å from the H"], "height_over_the_clean_face's_outermost_heavy_atom_ang": 0.1, "binding_energy_eV": {"r²SCAN": 536.88, "HSE06": 536.92, "PBEsol": 536.91}, "shifts": [{"from": "the substrate's own line", "eV": {"r²SCAN": 1.23, "HSE06": 1.17, "PBEsol": 1.22}, "initial-state_part_in_r²SCAN_eV": 0.19, "final-state_part_in_r²SCAN_eV": 1.04}], "in_r²SCAN": {"bader_charge_without_and_with_the_hole_e": [-1.42, -0.85], "correction_for_the_hole's_images_already_included_eV": 2.65}}], "agreement_of_the_functionals": {"shifts_whose_sign_they_agree_on": 3, "shifts_whose_sign_they_disagree_on": 0, "their_mean_span": "0.05 eV, or 4% of the shifts' mean size"}, "clean_face's_top_atoms'_binding_energies_in_r²SCAN_eV": ["O bonded to H and Ti, 0.1 Å deep: 536.17", "O bonded to H and Ti, 0.1 Å deep: 536.97", "O bonded to 2 Ti, 0.9 Å deep: 535.73", "O bonded to 3 Ti, 1.9 Å deep: 535.79", "O bonded to 3 Ti, 3.5 Å deep: 535.63"], "structure": {"about": "In Å, with z along the outward normal. The atoms with lines are numbered, and the rest of the species and the slab's nearest atoms follow.", "cell_ang": [[11.325, 0.0, 0.0], [0.0, 11.325, 0.0], [0.0, 0.0, 24.0]], "atoms": ["Si1 0.00 0.00 0.00", "Cl2 -0.31 -1.55 1.26", "O3 0.07 -0.56 -1.51", "Cl -1.45 1.39 0.25", "Cl 1.80 0.87 0.46", "H 0.09 -2.25 -1.61", "Ti 0.12 0.33 -3.18", "H 3.31 -0.44 -0.88", "O 0.12 -3.21 -1.78", "O 0.14 1.99 -2.63", "O -1.75 0.06 -3.60", "O 1.98 0.01 -3.58", "O 3.84 -0.75 -1.63", "O -3.59 -0.73 -1.68"]}, "run_times": ["the ground state of a slab in VASP, in PBEsol and then r²SCAN, with its answer to a field (129 atoms): 1,928 s on 16 vCPUs (AMD EPYC).", "the ground state of a slab in VASP, in PBEsol and then r²SCAN and then HSE06 (129 atoms): 3,953 s on 16 vCPUs (Intel Xeon).", "a core hole of a slab in VASP, in PBEsol and then r²SCAN, 3 runs (129 atoms): 576 to 1,159 s each on 16 vCPUs (AMD EPYC, Intel Xeon).", "a core hole of a slab in VASP, in PBEsol and then r²SCAN and then HSE06, 3 runs (129 atoms): 2,406 to 2,421 s each on 16 vCPUs (Intel Xeon)."]}